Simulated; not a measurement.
{"formula": "RbLiHfO3", "space_group": "Cmcm", "property": "effective masses", "method": {"name": "r²SCAN without spin–orbit coupling or phonons, as the bare bands' conductivity masses, averaged over each edge's carriers at 300 K", "program": "The DFT code and BoltzTraP2 26.3.1", "known_error": "We have no test on bands as narrow as its holes', whose masses depend strongly on the functional, and whose real carriers often hop as small polarons, while in our tests the electrons' masses of 12 semiconductors were 8% off HSE06's."}, "notes": ["A carrier's mass is the harmonic mean over directions.", "The distance to the next band is the least at one k-point, among the states within 0.1 eV of the edge.", "Values are capped at 50 mₑ. A heavier mass is only rough, and the interpolation's noise can make it far too light.", "Coordinates of k are in the reciprocal axes of the conventional cell.", "The remaining notes are on the crystal's structure and ground state.", "The gap in r²SCAN is typically 20 to 30% too narrow, by our tests."], "values": {"electron_mass_mₑ": 0.86, "electron_masses_by_direction_mₑ": {"along c": 0.47, "along a": 0.74, "along b": "over 50"}, "electron_density_of_states_mass_mₑ": 2.5, "effective_density_of_conduction_states_at_300_K_per_cm3": 9.8e+19, "conduction_bottom_at": "zone-boundary point k = (0.5, 0.5, 0)", "distance_to_the_next_conduction_band_eV": 1.2, "hole_mass_mₑ": 4.4, "hole_masses_by_direction_mₑ": {"along a": 2.3, "along c": 5.2, "along b": 18}, "hole_density_of_states_mass_mₑ": 18, "effective_density_of_valence_states_at_300_K_per_cm3": 2e+21, "valence_top_at": "near k = (0.21, 1, 0.36)", "distance_to_the_next_valence_band_eV": 0.0}, "structure": {"cell": {"a": 3.258, "b": 12.484, "c": 8.36}, "sites": [["Rb", "4c", 0, 0.2717, 0.25], ["Li", "4c", 0, 0.5539, 0.25], ["Hf", "4a", 0, 0, 0], ["O", "4c", 0, 0.9739, 0.25], ["O", "8f", 0, 0.3957, 0.5408]], "relaxed_in": "r²SCAN", "starting_structure": "a calculated one from the Alexandria database"}, "ground_state": {"method": "r²SCAN", "program": "dft", "energy_above_hull_meV_per_atom": 18, "magnetic_order": "none"}, "notes_on_the_results": {"notes": ["Electrons, whose edge lies at the zone-boundary point k = (0.5, 0.5, 0): 0.47 mₑ along c, 0.74 along a and 3300 along b, with a harmonic mean of 0.86. Their density-of-states mass, with all bands and valleys, is 2.47 mₑ. At the edge's own wavevector, the next band lies 1.32 eV higher. Among the states within 0.1 eV of the edge, that vertical distance falls to about 1.20 eV."]}, "run_times": {"this_property": ["r²SCAN single point with band energies, 2 runs (12 atoms, 81 k-points): 7 s (bands at 2 k-points) and 12 s (bands at 71 k-points) on 4 vCPUs (Intel Xeon).", "r²SCAN single point with band energies, 5 runs (12 atoms, 81 k-points): from 9 s (bands at 258 k-points) to 27 s (bands at 320 k-points) on 16 vCPUs (Intel Xeon), summing to 67 s.", "BoltzTraP2, band interpolation and Boltzmann transport (12 atoms, 7 bands, 835 irreducible k-points): 38 s on 4 vCPUs (AMD EPYC).", "Together these used 22 vCPU-minutes."]}}